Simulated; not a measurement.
{"series": "Guests making the same hops into vacancies of amorphous Ti₄₇N₃₃O₂₀, in which only the guest changes", "guest": "W", "host": "amorphous Ti₄₇N₃₃O₂₀", "what": "One W atom on a site of Ti, hopping into a vacancy of that site's element beside it. A real glass needn't diffuse by vacancies, which can close up, above all when it's warm.", "method": "Plane-wave PAW DFT in our DFT code, in neutral cells at the host's own lattice, with a Gaussian smearing of 0.1 eV and no vibrational terms. r²SCAN relaxed the atoms to about 0.025 eV/Å, and ran climbing-image elastic bands to 0.06, at the one k-point (¼, ¼, ¼) and without the program's default test that a top has only one unstable direction. Its energies are single points with a search for lower electronic states, on a shifted 2×2×2 mesh, with a smooth cutoff centred on 540 eV, and are extrapolated to no smearing. PBEsol and RPBE have the same structures, scaled to the host's volume in that functional, with no relaxation or search of their own, so a very low barrier can come out negative. They start from r²SCAN's state, or for a foreign guest from V to Ni afresh, with a moment on it.", "search": "The learned potential PET-MAD-S 1.6 tried 24 random vacancies, each with up to three of its nearest like atoms. 20 stayed open at both ends of a hop with a barrier, and each took its easiest such hop. r²SCAN ran 12 of them for the host's own atom, and these are among those that it confirmed. So they aren't a fair sample of all its sites, and probably favour that atom over a guest. A guest starts from that atom's band. The potential also relaxed three bowed paths for it, and r²SCAN ran the lowest that went another way, if that was about as low. Other neighbours' hops, and the vacancy's way back round the guest, weren't tried.", "definitions": "The substitution energy is that of exchanging a host atom for the guest, with both elements as reservoirs. It and the binding count from any lower state to which the host relaxed once its atom was put back (host_settled_by_eV). A vacancy's formation energy is against its own element too. The binding is positive where the guest makes the vacancy cheaper to form. The barrier is the path's top over its start. The activation over the host's own atom is the guest's barrier, less that atom's on the same hop and less the binding. An element's reference is its crystal, relaxed in each functional: body-centred cubic W; hexagonal close-packed Ti. A rate is (kT/h) exp(−barrier/kT), with that prefactor assumed, for a guest that is already at the start. It ignores the hop back, and so is no rate of diffusion. Neighbours lie within 0.45 Å of the sum of the two covalent radii. Charges and volumes are Bader's, and are null where the program warned of unstable basins at or beside the guest, and for Be, whose charges proved erratic. Moments are Hirshfeld's, and in a host that is otherwise no magnet a small one on the cell alone may be an artefact. atoms_near lists those within 3.6 Å of the guest, by their x, y and z from it in Å. band is at the one k-point, and gives each image's distance of the guest from its start in Å, and its energy in eV. Of the other bands, an unfinished one was usually stopped as too high, so its top is no saddle, and one to no well ends under 0.05 eV below its top. band's_warnings are the program's own codes. estimated_change_at_a_relaxed_volume_eV comes from the pressures and the bulk modulus, and isn't included in any value.", "lab_check": "This sort of host hasn't been checked. In metallic glasses, changes between guests in the main method's mean activation over the host's own atom missed those in measured activation energies of diffusion by 105% of their size.", "known_errors": "Sites differ, and one guest's barriers in one host scatter by a median 60% of their mean. A missed path leaves a barrier too high. Twice as many bowed paths from another seed moved 48 barriers by a mean of 0.000 eV (0.0% of their mean size). Going from the one k-point to the mesh moved 1309 barriers of voids and vacancies by a mean of 0.05 eV (5% of their mean size), and a 3×3×3 mesh then moved 16 voids' barriers by a mean of 0.02 eV (1% of their mean size). VASP's r²SCAN, on the same structures, differed from 23 barriers by a mean of 0.005 eV (0.5% of their mean size). The test of a top's order left 13 voids' barriers unchanged, 12 of them in metallic glasses. Three more, in trial cells of nitrides, gave no comparison, as the repeat found a lower start. No larger cell was tried.", "the_host": {"cells": "3 periodic cells with no surface, chosen from four or five for a low energy and no strong Bragg peak, though so small a cell can be partly ordered or demixed. Learned potentials quenched them from the melt (NEP89, under 1 GPa, at about 400 K/ps; PET-MAD-S 1.6 at about 700 K/ps), with springs to keep hot anions from pairing. The learned PET-MAD-S 1.6 annealed each briefly and kept whichever of 400 or more local disturbances, swaps of unlike atoms among them, lowered it, and r²SCAN relaxed it to about zero stress. Such a glass can still settle further, and a deposited film can be more porous, less pure or crystalline.", "atoms_in_a_cell": {"N": 40, "O": 24, "Ti": 56}, "in_r²SCAN_without_spin": {"density_g_cm3": 4.66, "one_cell's_rough_bulk_modulus_GPa": 180, "states_at_the_Fermi_level_per_eV_and_atom": 0.39, "mean_Bader_charges_e": {"N": -1.72, "O": -1.32, "Ti": 1.79}}}, "over_the_hops": {"on_Ti_sites": {"substitution_energy_eV": {"count": 4, "mean": {"r²SCAN": 3.05, "PBEsol": 2.76, "RPBE": 2.76}, "r²SCAN's_range": [2.75, 3.21], "r²SCAN's_standard_error": 0.11, "methods'_agreement_beyond_0.05_eV": {"on_each_member's_sign": {"agree": 4, "disagree": 0}, "on_each_pair's_order": {"agree": 4, "disagree": 0, "too_close_to_tell": 2}}}, "binding_to_the_vacancy_eV": {"count": 3, "mean": {"r²SCAN": 0.07, "PBEsol": 0.09, "RPBE": 0.06}, "r²SCAN's_range": [-0.06, 0.33], "r²SCAN's_standard_error": 0.13, "methods'_agreement_beyond_0.05_eV": {"on_each_member's_sign": {"agree": 1, "disagree": 0, "too_close_to_tell": 2}, "on_each_pair's_order": {"agree": 2, "disagree": 0, "too_close_to_tell": 1}}}, "barrier_eV": {"count": 4, "mean": {"r²SCAN": 1.51, "PBEsol": 1.61, "RPBE": 1.57}, "r²SCAN's_range": [0.32, 2.5], "r²SCAN's_standard_error": 0.45, "methods'_agreement_beyond_0.05_eV": {"on_each_member's_sign": {"agree": 4, "disagree": 0}, "on_each_pair's_order": {"agree": 5, "disagree": 0, "too_close_to_tell": 1}}}, "activation_over_the_host's_own_atom_eV": {"count": 3, "mean": {"r²SCAN": 0.91, "PBEsol": 0.83, "RPBE": 0.9}, "r²SCAN's_range": [0.6, 1.41], "r²SCAN's_standard_error": 0.25, "methods'_agreement_beyond_0.05_eV": {"on_each_member's_sign": {"agree": 3, "disagree": 0}, "on_each_pair's_order": {"agree": 3, "disagree": 0}}}}}, "hops": [{"hop": 1, "cell": 1, "between_sites_of": "Ti", "doubts": ["Some of these results are doubtful; see the notes after them."], "barrier_eV": {"r²SCAN": 2.5, "PBEsol": 2.71, "RPBE": 2.41}, "end_over_start_eV": {"r²SCAN": 1.29, "PBEsol": 1.64, "RPBE": 1.44}, "substitution_energy_eV": {"r²SCAN": 3.21, "PBEsol": 2.94, "RPBE": 2.88}, "binding_to_the_vacancy_eV": {"r²SCAN": -0.06, "PBEsol": -0.04, "RPBE": -0.09}, "activation_over_the_host's_own_atom_eV": {"r²SCAN": 1.41, "PBEsol": 1.38, "RPBE": 1.35}, "barrier_of_the_host's_own_atom_eV": {"r²SCAN": 1.15, "PBEsol": 1.36, "RPBE": 1.15}, "vacancy's_formation_energy_with_no_guest_eV": {"r²SCAN": 2.46, "PBEsol": 2.42, "RPBE": 1.74}, "log10_of_the_hop's_rate_per_s": {"100 °C": {"r²SCAN": -20.8, "PBEsol": -23.7, "RPBE": -19.7, "spread": 4.0}, "400 °C": {"r²SCAN": -5.5, "PBEsol": -7.1, "RPBE": -4.9, "spread": 2.2}}, "in_r²SCAN": {"with_no_vacancy": {"distance_from_the_site_Å": 0.3, "neighbours": {"N": {"count": 3, "shortest_Å": 1.97, "mean_Å": 2.05}, "O": {"count": 2, "shortest_Å": 2.22, "mean_Å": 2.24}, "Ti": {"count": 9, "shortest_Å": 2.62, "mean_Å": 3.01}}, "charge_e": 1.21, "volume_Å³": 15.0, "moment_μB": 0.0, "cell's_moment_μB": 0.9}, "at_the_start": {"neighbours": {"N": {"count": 3, "shortest_Å": 1.98, "mean_Å": 2.03}, "O": {"count": 2, "shortest_Å": 2.22, "mean_Å": 2.23}, "Ti": {"count": 9, "shortest_Å": 2.59, "mean_Å": 3.04}}, "charge_e": 1.31, "volume_Å³": 14.7, "moment_μB": 0.0, "atoms_near": "N -1.58 0.39 1.13; N -0.28 -1.94 -0.38; N 1.08 -0.20 -1.81; O 1.82 -0.95 0.85; O 0.43 2.17 -0.34; Ti -0.34 1.46 -2.11; Ti -2.14 -1.77 0.43; Ti -0.78 -1.45 -2.37; Ti 1.79 -2.03 -1.06; Ti 0.64 -2.41 1.55; Ti -2.74 0.68 -0.84; Ti -1.23 -0.81 2.85; N 1.32 1.69 2.78; Ti 1.47 2.98 1.15; Ti -0.82 1.92 2.87; O 2.93 1.92 0.66"}, "at_the_top": {"neighbours": {"N": {"count": 1, "shortest_Å": 1.87, "mean_Å": 1.87}, "O": {"count": 4, "shortest_Å": 1.88, "mean_Å": 2.07}, "Ti": {"count": 5, "shortest_Å": 2.91, "mean_Å": 3.18}}, "charge_e": 2.33, "volume_Å³": 13.4, "moment_μB": 0.8, "cell's_moment_μB": 1.2, "moment's_size_in_each_method_μB": {"r²SCAN": 0.8, "PBEsol": 0.6, "RPBE": 0.8}, "atoms_near": "N -0.50 -0.82 -1.60; O -1.35 1.30 -0.10; O 1.10 1.31 0.97; O 0.11 -1.64 1.10; O 2.35 -0.26 -0.77; Ti -2.13 0.75 -1.83; Ti 0.00 -2.83 -0.75; O 2.71 -0.72 1.66; N -0.40 0.83 3.16; N -1.97 -2.64 -0.09; Ti 0.01 2.58 2.06; Ti 3.13 0.99 0.70; Ti 1.58 0.53 2.95"}, "moving_most_across_the_top": "the guest", "at_the_end": {"neighbours": {"N": {"count": 1, "shortest_Å": 1.85, "mean_Å": 1.85}, "O": {"count": 4, "shortest_Å": 1.97, "mean_Å": 2.1}, "Ti": {"count": 8, "shortest_Å": 2.71, "mean_Å": 3.23}}, "charge_e": 1.76, "volume_Å³": 14.3, "moment_μB": 0.4, "cell's_moment_μB": 0.4, "moment's_size_in_each_method_μB": {"r²SCAN": 0.4, "PBEsol": 0.0, "RPBE": 0.0}}, "jump_Å": 3.12, "neighbours_left_behind": 9, "other_atoms_that_moved_over_1_Å": [], "band": [[0.0, 0.0], [0.2, 0.31], [0.9, 1.76], [1.5, 2.39], [1.9, 2.67], [2.4, 2.26], [2.8, 1.54], [3.1, 1.32]], "moved_with_spin": false, "rise_in_the_cell's_pressure_from_start_to_top_GPa": 0.78, "estimated_change_at_a_relaxed_volume_eV": {"barrier": -0.02}}, "notes_on_the_results": {"doubts": ["The single points' electronic states put r²SCAN's barrier about 0.2 eV lower than those in which the atoms were moved."]}}, {"hop": 2, "cell": 1, "between_sites_of": "Ti", "barrier_eV": {"r²SCAN": 1.63, "PBEsol": 1.58, "RPBE": 1.61}, "end_over_start_eV": {"r²SCAN": -1.03, "PBEsol": -1.04, "RPBE": -0.87}, "substitution_energy_eV": {"r²SCAN": 3.18, "PBEsol": 2.86, "RPBE": 2.87}, "binding_to_the_vacancy_eV": {"r²SCAN": 0.33, "PBEsol": 0.3, "RPBE": 0.28}, "activation_over_the_host's_own_atom_eV": {"r²SCAN": 0.6, "PBEsol": 0.48, "RPBE": 0.58}, "barrier_of_the_host's_own_atom_eV": {"r²SCAN": 0.71, "PBEsol": 0.8, "RPBE": 0.75}, "vacancy's_formation_energy_with_no_guest_eV": {"r²SCAN": 2.74, "PBEsol": 3.13, "RPBE": 2.19}, "log10_of_the_hop's_rate_per_s": {"100 °C": {"r²SCAN": -9.2, "PBEsol": -8.5, "RPBE": -8.9, "spread": 0.7}, "400 °C": {"r²SCAN": 0.9, "PBEsol": 1.3, "RPBE": 1.1, "spread": 0.4}}, "in_r²SCAN": {"with_no_vacancy": {"distance_from_the_site_Å": 0.3, "neighbours": {"N": {"count": 6, "shortest_Å": 2.15, "mean_Å": 2.22}, "Ti": {"count": 12, "shortest_Å": 2.53, "mean_Å": 3.06}}, "charge_e": 1.4, "volume_Å³": 12.7, "moment_μB": 0.0, "cell's_moment_μB": 1.6}, "at_the_start": {"neighbours": {"N": {"count": 5, "shortest_Å": 1.99, "mean_Å": 2.11}, "Ti": {"count": 10, "shortest_Å": 2.59, "mean_Å": 3.13}}, "charge_e": 1.68, "volume_Å³": 12.9, "moment_μB": 0.0, "cell's_moment_μB": 1.2, "atoms_near": "N -1.61 0.00 -1.18; N 1.87 0.01 -0.87; N 0.05 -2.05 -0.55; N -1.28 -0.21 1.71; N 0.06 2.16 0.44; Ti -1.31 1.92 -1.13; Ti 1.55 2.03 -1.02; Ti -2.01 -1.82 -0.54; N 2.07 0.08 2.02; Ti -1.37 1.80 1.89; Ti 0.37 -0.19 2.93; Ti 2.10 -2.09 -0.71; N 0.40 -2.24 2.48; Ti 3.36 0.05 0.41; O -0.07 2.39 -2.46; O -3.09 1.58 0.41; Ti 1.63 2.46 1.93"}, "at_the_top": {"neighbours": {"N": {"count": 4, "shortest_Å": 1.99, "mean_Å": 2.04}, "O": {"count": 1, "shortest_Å": 2.13, "mean_Å": 2.13}, "Ti": {"count": 8, "shortest_Å": 2.58, "mean_Å": 3.13}}, "charge_e": 2.01, "volume_Å³": 12.5, "moment_μB": 0.2, "cell's_moment_μB": 1.1, "atoms_near": "N 1.95 -0.27 -0.30; N -1.83 -0.10 -0.84; N -0.14 1.84 0.95; N -0.03 -2.09 0.07; O 0.24 1.45 -1.54; Ti -1.51 1.93 -0.83; Ti -2.08 -1.85 0.10; Ti 1.51 2.39 -0.22; N -1.57 -0.38 2.38; Ti 2.02 -2.28 -0.11; N 1.94 -0.09 2.60; Ti -1.57 1.65 2.45; Ti 0.18 -0.32 3.42; Ti 3.29 -0.11 1.02; N 0.30 -1.86 -2.93"}, "moving_most_across_the_top": "the guest", "at_the_end": {"neighbours": {"N": {"count": 4, "shortest_Å": 1.9, "mean_Å": 1.96}, "O": {"count": 1, "shortest_Å": 2.13, "mean_Å": 2.13}, "Ti": {"count": 6, "shortest_Å": 2.76, "mean_Å": 2.92}}, "charge_e": 2.15, "volume_Å³": 12.0, "moment_μB": 0.0, "cell's_moment_μB": 0.8}, "jump_Å": 1.89, "neighbours_left_behind": 8, "other_atoms_that_moved_over_1_Å": [], "band": [[0.0, 0.0], [0.1, 0.18], [0.0, 0.33], [0.2, 1.03], [0.6, 1.54], [1.0, 1.34], [1.6, -0.25], [1.8, -0.96], [1.9, -1.07]], "moved_with_spin": false, "rise_in_the_cell's_pressure_from_start_to_top_GPa": -0.28, "estimated_change_at_a_relaxed_volume_eV": {"barrier": 0.0}}}, {"hop": 3, "cell": 2, "between_sites_of": "Ti", "no_binding": "Beside the vacancy the guest led to an arrangement that is lower for the host's own atom too, and that gain would count as binding.", "barrier_eV": {"r²SCAN": 0.32, "PBEsol": 0.44, "RPBE": 0.45}, "end_over_start_eV": {"r²SCAN": -0.66, "PBEsol": -0.39, "RPBE": -0.43}, "substitution_energy_eV": {"r²SCAN": 2.75, "PBEsol": 2.45, "RPBE": 2.46}, "barrier_of_the_host's_own_atom_eV": {"r²SCAN": 0.88, "PBEsol": 0.92, "RPBE": 0.84}, "vacancy's_formation_energy_with_no_guest_eV": {"r²SCAN": 2.26, "PBEsol": 2.71, "RPBE": 1.71}, "log10_of_the_hop's_rate_per_s": {"100 °C": {"r²SCAN": 8.6, "PBEsol": 7.0, "RPBE": 6.8, "spread": 1.8}, "400 °C": {"r²SCAN": 10.8, "PBEsol": 9.9, "RPBE": 9.7, "spread": 1.1}}, "in_r²SCAN": {"with_no_vacancy": {"distance_from_the_site_Å": 0.1, "neighbours": {"N": {"count": 5, "shortest_Å": 2.02, "mean_Å": 2.17}, "O": {"count": 1, "shortest_Å": 2.08, "mean_Å": 2.08}, "Ti": {"count": 10, "shortest_Å": 2.71, "mean_Å": 3.0}}, "charge_e": 1.51, "volume_Å³": 13.5, "moment_μB": 0.0}, "at_the_start": {"neighbours": {"N": {"count": 4, "shortest_Å": 1.98, "mean_Å": 2.08}, "O": {"count": 1, "shortest_Å": 2.04, "mean_Å": 2.04}, "Ti": {"count": 9, "shortest_Å": 2.76, "mean_Å": 3.11}}, "charge_e": 1.67, "volume_Å³": 14.1, "moment_μB": 0.0, "atoms_near": "N 1.88 -0.59 0.13; N 0.90 1.34 -1.17; O -0.97 -1.69 -0.59; N -0.27 -0.60 1.94; N -2.17 0.73 0.30; Ti 1.86 -0.44 -1.98; Ti 1.39 -1.70 1.69; Ti -1.75 0.66 2.16; Ti -2.82 -0.92 -0.53; Ti -0.45 1.44 -2.65; N -1.94 0.20 -2.37; Ti -0.72 -1.37 -2.68; Ti 0.08 3.28 -0.49; Ti -1.19 -2.76 1.77; O 1.08 -2.50 -2.23; O 0.63 -0.14 -3.53; Ti -2.84 1.75 -1.35"}, "at_the_top": {"neighbours": {"N": {"count": 4, "shortest_Å": 2.03, "mean_Å": 2.06}, "Ti": {"count": 10, "shortest_Å": 2.73, "mean_Å": 3.14}}, "charge_e": 1.29, "volume_Å³": 16.1, "moment_μB": 0.5, "cell's_moment_μB": 1.0, "moment's_size_in_each_method_μB": {"r²SCAN": 0.5, "PBEsol": 0.0, "RPBE": 0.3}, "atoms_near": "N 1.03 0.89 -1.51; N -2.04 0.05 0.04; N -0.33 -1.19 1.67; N 1.77 -1.11 -0.06; Ti -1.83 -0.02 2.03; Ti 0.18 2.64 -0.87; O -1.11 -2.48 -0.89; Ti 1.83 -0.87 -2.04; Ti 1.28 -2.29 1.37; Ti -0.42 0.83 -2.94; Ti -0.19 2.40 2.11; N 1.62 1.35 2.46; N -1.92 -0.45 -2.66; Ti -2.79 -1.58 -0.83; Ti -2.76 1.11 -1.62; Ti 0.80 -0.23 3.28; N -1.39 2.35 -2.16; O -1.22 3.24 0.64"}, "moving_most_across_the_top": "the guest", "at_the_end": {"neighbours": {"N": {"count": 4, "shortest_Å": 1.99, "mean_Å": 2.03}, "Ti": {"count": 8, "shortest_Å": 2.75, "mean_Å": 2.96}}, "charge_e": 1.16, "volume_Å³": 16.3, "moment_μB": 0.0}, "jump_Å": 1.61, "neighbours_left_behind": 7, "other_atoms_that_moved_over_1_Å": [], "band": [[0.0, 0.0], [0.1, 0.03], [0.1, 0.08], [0.7, 0.42], [1.1, 0.11], [1.4, -0.14], [1.6, -0.61]], "moved_with_spin": false, "rise_in_the_cell's_pressure_from_start_to_top_GPa": -0.55, "estimated_change_at_a_relaxed_volume_eV": {"barrier": -0.01}}}, {"hop": 4, "cell": 3, "between_sites_of": "Ti", "barrier_eV": {"r²SCAN": 1.61, "PBEsol": 1.72, "RPBE": 1.82}, "end_over_start_eV": {"r²SCAN": 1.45, "PBEsol": 1.71, "RPBE": 1.47}, "substitution_energy_eV": {"r²SCAN": 3.05, "PBEsol": 2.78, "RPBE": 2.82}, "binding_to_the_vacancy_eV": {"r²SCAN": -0.05, "PBEsol": 0.01, "RPBE": 0.0}, "activation_over_the_host's_own_atom_eV": {"r²SCAN": 0.71, "PBEsol": 0.61, "RPBE": 0.78}, "barrier_of_the_host's_own_atom_eV": {"r²SCAN": 0.94, "PBEsol": 1.1, "RPBE": 1.04}, "vacancy's_formation_energy_with_no_guest_eV": {"r²SCAN": 1.98, "PBEsol": 2.32, "RPBE": 1.37}, "log10_of_the_hop's_rate_per_s": {"100 °C": {"r²SCAN": -8.9, "PBEsol": -10.3, "RPBE": -11.7, "spread": 2.8}, "400 °C": {"r²SCAN": 1.1, "PBEsol": 0.3, "RPBE": -0.5, "spread": 1.6}}, "in_r²SCAN": {"with_no_vacancy": {"distance_from_the_site_Å": 0.1, "neighbours": {"N": {"count": 6, "shortest_Å": 2.06, "mean_Å": 2.19}, "Ti": {"count": 11, "shortest_Å": 2.63, "mean_Å": 2.97}}, "charge_e": 1.42, "volume_Å³": 12.6, "moment_μB": 0.0, "cell's_moment_μB": 1.1}, "at_the_start": {"neighbours": {"N": {"count": 6, "shortest_Å": 1.99, "mean_Å": 2.18}, "Ti": {"count": 10, "shortest_Å": 2.64, "mean_Å": 2.96}}, "charge_e": 1.59, "volume_Å³": 12.5, "moment_μB": 0.0, "cell's_moment_μB": 0.7, "atoms_near": "N 1.44 -0.20 -1.35; N -0.12 -2.01 0.32; N 1.16 1.36 1.14; N -1.81 -0.20 -1.25; N -1.34 0.61 1.79; N 0.07 2.13 -1.14; Ti -0.71 2.42 0.77; Ti 1.89 -1.93 -0.40; Ti 1.96 1.81 -0.71; Ti -1.37 -1.53 1.97; Ti -2.91 0.40 0.48; Ti -1.60 1.51 -2.03; Ti 0.41 0.54 2.94; Ti -2.09 -2.18 -0.89; Ti 2.80 0.23 1.45; Ti 1.30 -2.13 2.16; O -2.44 2.25 -0.23; N -2.95 -1.70 0.89"}, "at_the_top": {"neighbours": {"N": {"count": 4, "shortest_Å": 1.93, "mean_Å": 2.16}, "O": {"count": 2, "shortest_Å": 2.08, "mean_Å": 2.15}, "Ti": {"count": 7, "shortest_Å": 2.64, "mean_Å": 3.15}}, "charge_e": 2.13, "volume_Å³": 12.3, "moment_μB": 0.5, "cell's_moment_μB": 1.2, "moment's_size_in_each_method_μB": {"r²SCAN": 0.5, "PBEsol": 0.0, "RPBE": 0.0}, "atoms_near": "N 1.75 0.14 0.81; N -1.96 0.08 0.43; O -0.69 0.96 -1.70; O 1.08 -1.23 -1.50; N -0.12 -1.67 1.53; N 0.15 2.33 0.64; Ti -1.66 2.05 -0.18; O -1.20 -2.50 -0.78; Ti -2.06 -1.96 0.90; Ti 1.85 -1.65 1.69; Ti 2.91 0.05 -0.87; Ti 2.00 2.09 1.31"}, "moving_most_across_the_top": "the guest", "at_the_end": {"neighbours": {"N": {"count": 2, "shortest_Å": 1.8, "mean_Å": 1.93}, "O": {"count": 3, "shortest_Å": 1.99, "mean_Å": 2.03}, "Ti": {"count": 9, "shortest_Å": 2.75, "mean_Å": 3.24}}, "charge_e": 2.24, "volume_Å³": 11.5, "moment_μB": 0.0, "cell's_moment_μB": 0.2}, "jump_Å": 2.53, "neighbours_left_behind": 10, "other_atoms_that_moved_over_1_Å": [], "band": [[0.0, 0.0], [0.3, 0.31], [0.6, 0.49], [0.9, 0.53], [1.5, 1.19], [2.0, 1.6], [2.3, 0.9], [2.3, 1.27], [2.5, 1.43]], "band's_warnings": ["neb_end_point"], "moved_with_spin": false, "rise_in_the_cell's_pressure_from_start_to_top_GPa": -0.38, "estimated_change_at_a_relaxed_volume_eV": {"barrier": 0.0}}}], "run_times": ["r²SCAN relaxations and elastic bands in our DFT code, for a hop into a vacancy, 8 runs (119 atoms): 23 to 35 s each on one H200.", "searches for lower electronic states, and single points in r²SCAN, PBEsol and RPBE, in our DFT code, 11 runs (119 to 120 atoms): 40 to 218 s each on one H200.", "a search for paths on the learned potential PET-MAD-S 1.6, 4 runs (119 atoms): 762 to 1,025 s each on 4 vCPUs (AMD EPYC).", "r²SCAN relaxations in our DFT code, of a guest on the host's site, 4 runs (120 atoms): 142 to 160 s each on 8 vCPUs (AMD EPYC).", "searches for lower electronic states, and single points in r²SCAN, PBEsol and RPBE, in our DFT code, 4 runs (120 atoms): 1,078 to 2,873 s each on 16 vCPUs (AMD EPYC, Intel Xeon).", "r²SCAN relaxation of an element's crystal in our DFT code, 2 runs (1 to 2 atoms): 15 to 38 s each on 8 vCPUs (AMD EPYC, Intel Xeon).", "PBEsol relaxation of an element's crystal in our DFT code, 2 runs (1 to 2 atoms): 12 s each on 8 vCPUs (AMD EPYC).", "RPBE relaxation of an element's crystal in our DFT code, 2 runs (1 to 2 atoms): 12 to 32 s each on 8 vCPUs (AMD EPYC, Intel Xeon)."]}